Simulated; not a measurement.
{"formula": "Ba3Lu4O9", "space_group": "R3", "property": "surface energy and band edges", "of": {"face": "(1 0 -1 1)", "terminations": ["2 O, with Ba at 0.20 Å beneath it as cut", "2 O, with Ba at 0.21 Å beneath it as cut"]}, "method": {"name": "r²SCAN on a slab, with HSE06 for the band edges that are marked so", "program": "dft", "known_error": "In our tests on ten faces, ionisation energies were on average 0.4 eV off in HSE06 and 0.8 in r²SCAN, and up to 1.1 and 1.7 too low (MgO), and seven faces' affinities 0.3 and 0.4 eV off on average, and up to 0.9 and 1.2; the surface energy is untested."}, "notes": ["The band edges are the crystal's own, and leave out the face's states in the gap, which either side may hold.", "The slab's two sides differ, so its energy and stress are their means, and any pair of numbers is in the order of the terminations.", "The slab is bare and stoichiometric. A learned potential (PET-OMat) chose its cut and starting positions, from which r²SCAN relaxed it, with its middle held. A reconstruction may have been missed.", "The remaining notes are on the crystal's structure and ground state.", "The gap in r²SCAN is typically 20 to 30% too narrow, by our tests."], "caution": "Some of these results are doubtful; see the notes after them.", "structure": {"cell": {"a": 5.999, "c": 24.866}, "sites": [["Ba", "3a", 0, 0, 0], ["Ba", "3a", 0, 0, 0.1617], ["Ba", "3a", 0, 0, 0.5829], ["Lu", "3a", 0, 0, 0.2987], ["Lu", "3a", 0, 0, 0.4234], ["Lu", "3a", 0, 0, 0.7373], ["Lu", "3a", 0, 0, 0.8623], ["O", "9b", 0.0009, 0.5413, 0.5808], ["O", "9b", 0.0137, 0.4429, 0.0247], ["O", "9b", 0.1133, 0.7645, 0.4684]], "relaxed_in": "r²SCAN", "starting_structure": "a calculated one from the Materials Project", "slab": {"atoms": 48, "thickness_A": 15.3, "surface_cell": {"a": 6.0, "b": 8.98, "gamma": 109.5}}}, "values": {"mean_surface_energy_J_per_m2": 1.45, "ionisation_energy_eV": [5.49, 5.37], "electron_affinity_eV": [1.54, 1.42], "ionisation_energy_hse06_eV": [6.4, 6.26], "electron_affinity_hse06_eV": [1.4, 1.26], "filled_surface_states_above_valence_top_eV": 0.22, "empty_surface_states_below_conduction_bottom_eV": 0.53, "mean_tensile_surface_stress_averaged_over_directions_N_per_m": 0.5, "outer_atoms_move_out_from_slab_middle_A": [{"O": {"least": -0.44, "greatest": 0.64}}, {"O": {"least": -0.5, "greatest": 0.57}}]}, "ground_state": {"method": "r²SCAN", "program": "dft", "energy_above_hull_meV_per_atom": 0, "magnetic_order": "none"}, "notes_on_the_results": {"notes": ["Relaxing moves O atoms by up to 1.8 Å, so the values are of a face that has rearranged, and may no longer end as it was cut.", "The cut breaks 11.8 Ba–O (2.69 to 3.25 Å) and 11.8 Lu–O (2.17 to 2.36 Å) bonds per nm², besides 2.0 Ba–O (3.43 Å) contacts, for the two new faces together."]}, "run_times": {"this_property": ["The learned potential PET-OMat, screening and relaxations of candidate slabs, 5 runs (at most 128 atoms): from 80 s (1 face) to 10 min (14 faces) on 16 vCPUs (AMD EPYC), summing to 20 min.", "r²SCAN single point, 26 runs: from 28 s (32 atoms, 28 k-points) to 42 min (80 atoms, 50 k-points, cell with vacuum) on 16 vCPUs, summing to 2.1 h.", "r²SCAN single point, 6 runs: from 15 s (16 atoms, 48 k-points) to 76 s (32 atoms, 6 k-points, cell with vacuum) on 4 vCPUs (AMD EPYC), summing to 2.9 min.", "r²SCAN single point (160 atoms, 25 k-points, cell with vacuum): 38 min on 32 vCPUs (AMD EPYC).", "r²SCAN relaxation in a fixed cell, 8 runs (cell with vacuum): from 2.2 min (32 atoms, 6 k-points, 6 steps) to 2.4 h (160 atoms, 4 k-points, 9 steps) on 16 vCPUs, summing to 3.8 h.", "r²SCAN single point with band energies, 4 runs (cell with vacuum): from 3.6 min (48 atoms, 12 k-points, bands at 29 k-points) to 43 min (160 atoms, 4 k-points, bands at 14 k-points) on 16 vCPUs (AMD EPYC), summing to 71 min.", "r²SCAN single point with band energies, 2 runs (16 atoms, bands at 1 k-point): 6 s (25 k-points) and 21 s (32 k-points) on 4 vCPUs (AMD EPYC).", "HSE06 single point with band energies (16 atoms, 25 k-points, bands at 2 k-points): 92 s on 16 vCPUs (Intel Xeon).", "HSE06 single point, 3 runs (6 k-points, cell with vacuum): from 12 min (32 atoms) to 39 min (48 atoms) on 16 vCPUs (AMD EPYC), summing to 71 min.", "Together these used 159 vCPU-hours.", "These runs were for 9 cuts of its faces together."]}}